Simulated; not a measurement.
{"formula": "SrCa5Te6", "space_group": "C2/m", "property": "effective masses", "method": {"name": "r²SCAN+rVV10 without spin–orbit coupling or phonons, as the bare bands' conductivity masses, averaged over each edge's carriers at 300 K", "program": "The DFT code and BoltzTraP2 26.3.1", "known_error": "In our tests against HSE06 with spin–orbit coupling, r²SCAN's mean masses were 8% off for the electrons of 12 semiconductors and 13% off for the holes of nine, which were mostly too light."}, "notes": ["A carrier's mass is the harmonic mean over directions.", "The distance to the next band is the least at one k-point, among the states within 0.1 eV of the edge.", "Spin–orbit coupling on its heavy atoms can change the masses markedly.", "Coordinates of k are in the reciprocal axes of the conventional cell.", "The remaining notes are on the crystal's structure and ground state.", "The gap in r²SCAN+rVV10 is typically 20 to 30% too narrow, by our tests.", "With spin–orbit coupling a gap in r²SCAN+rVV10 is usually too narrow, so it needn't be nearer the real one than the gap without."], "values": {"electron_mass_mₑ": 0.37, "electron_masses_by_direction_mₑ": {"at 5° from [101]": 0.36, "across that direction": 0.37}, "electron_density_of_states_mass_mₑ": 0.93, "effective_density_of_conduction_states_at_300_K_per_cm3": 2.3e+19, "conduction_bottom_at": "zone-boundary point k = (0, 1, 0)", "distance_to_the_next_conduction_band_eV": 0.51, "hole_mass_mₑ": 0.61, "hole_masses_by_direction_mₑ": {"at 7° from [101]": 0.6, "across that direction": 0.61}, "hole_density_of_states_mass_mₑ": 1.1, "effective_density_of_valence_states_at_300_K_per_cm3": 2.8e+19, "valence_top_at": "Γ", "distance_to_the_next_valence_band_eV": 0.0}, "structure": {"cell": {"a": 7.842, "b": 13.582, "c": 7.838, "beta": 109.48}, "sites": [["Sr", "2a", 0, 0, 0], ["Ca", "2d", 0, 0.5, 0.5], ["Ca", "4g", 0, 0.3328, 0], ["Ca", "4h", 0, 0.165, 0.5], ["Te", "4i", 0.2559, 0, 0.746], ["Te", "8j", 0.2447, 0.3297, 0.7456]], "relaxed_in": "r²SCAN+rVV10", "starting_structure": "a calculated one from the Alexandria database"}, "ground_state": {"method": "r²SCAN+rVV10", "program": "dft", "energy_above_hull_meV_per_atom": 6, "magnetic_order": "none"}, "notes_on_the_results": {"notes": ["Three bands meet at the valence top."]}, "run_times": {"this_property": ["r²SCAN+rVV10 single point with band energies, 6 runs (12 atoms, 3×3×3 k-mesh): from 16 s (bands at 46 k-points) to 34 s (bands at 320 k-points) on 16 vCPUs, summing to 2.5 min.", "BoltzTraP2, band interpolation and Boltzmann transport (12 atoms, 5 bands, 806 irreducible k-points): 26 s on 4 vCPUs (AMD EPYC).", "Together these used 42 vCPU-minutes."]}}